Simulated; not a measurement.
{"formula": "TiCoGe", "space_group": "Pnma", "property": "a calculation that gave no result", "of": {"calculation": "magnetocrystalline anisotropy", "settings": {"functional": "r2SCAN", "self-consistent": false}}, "method": {"name": "magnetocrystalline anisotropy, for the crystal as relaxed in r²SCAN", "program": "dft"}, "notes": ["The remaining notes are on the crystal's structure and ground state.", "r²SCAN puts the magnetic metals Cr, Fe and Co too low in energy beside many of their compounds, so one that has been made can seem unstable, most of all where that element is among its competing phases.", "r²SCAN can give a metal moments that are too large, or that the real one lacks, and can choose the wrong order."], "caution": "The crystal's structure or ground state is in some doubt; see the notes after the results.", "structure": {"cell": {"a": 6.169, "b": 3.841, "c": 6.94}, "sites": [["Ti", "4c", 0.0109, 0.25, 0.2048], ["Co", "4c", 0.1453, 0.25, 0.5637], ["Ge", "4c", 0.2632, 0.25, 0.8902]], "relaxed_in": "r²SCAN", "starting_structure": "a calculated one from the Alexandria database"}, "ground_state": {"method": "r²SCAN", "program": "dft", "energy_above_hull_meV_per_atom": 8, "magnetic_order": "ferromagnetic"}, "notes_on_the_results": {"notes": ["The anisotropy is not settled, since the spins' response to spin–orbit coupling comes out unstable. An unstable response may be the method's fault, or the calculated collinear order may be no minimum.", "The remaining notes are on the crystal's structure and ground state.", "The crystal lies 8 meV per atom above another structure of this formula, one built by analogy with a form of TiMnGe, in space group Ima2.", "Another structure of this formula, one from the Materials Project in space group P-62m, lies 6 meV per atom below the crystal."]}, "run_times": {"this_calculation": ["r²SCAN single point with force-theorem magnetic anisotropy, stopped by an error, 3 runs (12 atoms, 250 k-points, spin-polarised): 34 s to 3.2 min each on 16 vCPUs (AMD EPYC), summing to 5.1 min."]}}